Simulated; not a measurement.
{"subject": "A step of wet etching: the Si–N bond of Si(NH₂)₂(OH)–NHSiH₃, attacked in water by H₃O⁺ (hydrolysis), with 1 further water molecule", "context": "The cluster is a free molecule that stands for one site of silicon nitride, with no lattice to hold it. The etchant is met in acid baths. Clusters and etchants are crossed systematically, so this needn't be a workable etch, and one step's rate isn't a film's etch rate.", "cluster_smiles": "N[Si:1](N)(O)[NH:2][SiH3]", "etchant_smiles": "[OH3+:3]", "numbered_atoms": "1 is the centre, 2 leaves it, and 3 or an atom like it attacks. Protons on N, O, S and halogens are free to move, so the names are of the starting forms.", "total_charge": 1, "method": {"search": "A learned potential (OrbMol-v2), with a correction for the solvent that we fitted to DFT, searched at random for the complexes, intermediates and saddles, with protons passing directly or by way of the other molecules. It kept only paths on which the named etchant breaks the named bond, though a water may bind the centre too, and which leave the cluster's other bonds whole. So an attack by another of the molecules, on another bond or on a capping group may be faster. Most of that search ran on a quicker network that we taught to copy the potential, which then refined the lowest. All structures are closed shells, so no path by way of radicals, or of the solid's own electrons and holes, was searched.", "structures_and_vibrations": "B3LYP-D4 in PySCF, in a C-PCM continuum of water with SMD's radii (but at least 2 Å for metals), then converged the lowest candidates, followed each saddle downhill to both its ends by relaxations in short steps, and gave the vibrations, by differences of its forces. Its basis is def2-SVP on H to F, and def2-TZVP on heavier atoms without the main groups' f functions, with diffuse functions on N, chalcogens and halogens. Every structure, vibration and energy here is from DFT or beyond. ", "energies": "Final energies are single points by PySCF, in the def2-TZVPD basis with density fitting, in SMD's continuum of water at 25 °C, with SMD18's radii for Br and I and at least 2 Å for each metal. Elements past Kr have def2's scalar-relativistic core potentials, and there is no other relativity, no spin–orbit coupling and no counterpoise correction. The second continuum is C-PCM, with 1.2 times the van der Waals radii (1.32 Å for H, and at least 2.4 Å for metals) and no surface tensions. The values in a vacuum are on the same structures. There most ions with two or more negative charges don't bind their last electrons, which only the basis holds in. CCSD(T) is a composite estimate of its basis limit in a vacuum, with ωB97M-V's solvation energy added: Hartree–Fock in quadruple zeta, MP2's correlation extrapolated from triple and quadruple zeta (both by PySCF), and Psi4's DLPNO-CCSD(T) less its local MP2 in triple zeta, with its normal cut-offs, but for a tight one on pairs and looser ones on triples. The bases are jun-cc-pV(n+d)Z for H, B to F and Al to Cl, cc-pwCVnZ for the d block, and aug-cc-pwCVnZ less its highest diffuse shell for the heavier p block, with core potentials from Cu on. The d block's outer cores and the heavier p block's d shells are correlated, and other cores are frozen. On 14 small reactions of ours, the local approximation was 0.014 eV (0.6% of their mean size) from canonical CCSD(T) on average, and at most 0.04 eV (3%), and bound every complex a little too weakly.", "charges_and_bond_orders": "Charges, Wiberg's bond orders (both in intrinsic atomic orbitals) and frontier levels are ωB97M-V's in SMD. Atoms are numbered by their lines in that point's own structure, and angles are in degrees.", "free_energies": "A free energy adds to each method's energy the zero-point and thermal terms of a rigid rotor and harmonic oscillator, with Grimme's free-rotor entropy for soft modes, at 1 mol/L. Each state is the lowest arrangement that was found for it, with no symmetry number or entropy of conformers, so values are for one bond. Changes of conformer and of hydrogen bonds, the moves of protons away from an intermediate's centre or within the reactants' and products' complexes, and a metal's uptake of water are all taken to be fast.", "barriers_and_rates": "The barrier is the largest rise in free energy along the path, from the separate reactants, their complex, or any intermediate that is reached before that rise's top. B3LYP-D4, with estimated thermal terms, judges which minima off the path are so reached. But where such a minimum seemed deep enough to raise the barrier, and its way in lay within about 30 kJ/mol of that top, ωB97M-V at 25 °C settles it for all methods. Every method's barrier is along the path that is lowest by ωB97M-V, which needn't be its own lowest. Rates are Eyring's, with no tunnelling or recrossing. The continuum is that of pure water at 25 °C at every temperature, which is a rough stand-in for a hot or concentrated bath, and its own entropy is counted in the energy. Bringing molecules together costs a gas's entropy here, so a barrier from the separate reactants probably grows too fast with temperature, by roughly 15 kJ/mol in 100 K, and these rates give no reliable activation energy."}, "known_errors": "These calculations missed their check against measurements, in every method. On 31 measured rates of molecules in water, ωB97M-V's barriers are 13 kJ/mol (17%) off on average, which is over a hundredfold in rate. It orders 49 of 53 clearly different pairs of molecules' rates rightly, but its differences are about as far off as the measured ones are large. Against 19 etch rates of Si, Ge and their compounds, each taken as one site's barrier, it's 27 kJ/mol (30%) off, and orders only 16 of 21 clear pairs rightly, so it doesn't predict selectivities. Its 22 activation energies are 30 kJ/mol (51%) too low on average. No molecule tested an oxidation, fluoride's attack on Si, or any bond of Si or Ge but Si–O, and nothing tested HfO₂, ZrO₂, a low-k film or any III–V compound but AlN. For Si–N bonds, ωB97M-V's barriers are 38 kJ/mol (40%) too low on average against six etch rates of silicon nitride, and they wrongly make it faster than silica in dilute HF. The continuum alone hydrates a small ion too weakly, so with few waters the separate reactants lie too high, by tens of kJ/mol where there are none, and the levels above them are too low. The barrier can still be much higher, with so little water to carry a proton or hydrate the group that leaves. Water's own path also runs in such a bath, so a barrier above water's doesn't mean that this etchant slows the step. In our own tests, three new searches in place of the one, with an earlier and less thorough way of following them up, moved 102 barriers by 4 kJ/mol (6%) on average, 13 of them by over 10, and by at most 26. Converging and vibrating the structures again in a triple-zeta basis on every atom moved 21 smaller cases' barriers by 1.2 kJ/mol (1.4%) on average, and by at most 4. The forces leave out the grid's response. Adding it, on a finer grid, moved 34 structures' free energies by 0.3 kJ/mol on average (0.4% of a typical barrier), and by at most 3.", "separate_reactants": {"about": "The zero of every level is the cluster alone at 1 mol/L, and the etchant together with its waters at 1 mol/L, each in the continuum.", "cluster": {"centre": "Si2", "centre's_charge": 1.8, "centre's_neighbours": [{"atoms": "Si2–N5", "group": "NH(Si), which leaves", "length_ang": 1.723, "bond_order": 0.75, "charge": -1.21, "hydrogen_bonds_accepted": 0}, {"atoms": "Si2–N1", "group": "NH₂", "length_ang": 1.705, "bond_order": 0.84, "charge": -1.05, "hydrogen_bonds_accepted": 0, "angle_from_the_leaving_atom": 107}, {"atoms": "Si2–N3", "group": "NH₂", "length_ang": 1.713, "bond_order": 0.81, "charge": -1.06, "hydrogen_bonds_accepted": 0, "angle_from_the_leaving_atom": 121}, {"atoms": "Si2–O4", "group": "OH", "length_ang": 1.667, "bond_order": 0.7, "charge": -0.92, "hydrogen_bonds_accepted": 0, "angle_from_the_leaving_atom": 100}], "highest_filled_eV": -9.376, "lowest_empty_eV": 0.776}, "etchant_with_its_waters": {"molecules": "H₃O⁺ + H₂O", "highest_filled_eV": -13.067}}, "mechanism": "associative: the centre takes a new group, and the bond breaks afterwards", "lowest_path_found": [{"point": "the reactants' complex", "molecules": "Si₂H₁₀N₃O⁺ + 2 H₂O", "free_energy_at_25_C_kJ_per_mol": {"ωB97M-V": -39.7, "PBE0-D3(BJ)": -44.2, "r²SCAN-D4": -39.1, "LC-ωPBE-D3(BJ)": -41.1, "CCSD(T)": -43.8, "ωB97M-V in C-PCM": -54.3}, "energy_without_thermal_terms_by_ωB97M-V_kJ_per_mol": -101.2, "centre": "Si2", "centre's_charge": 1.83, "centre's_neighbours": [{"atoms": "Si2–N5", "group": "NH(Si), which leaves", "length_ang": 1.692, "bond_order": 0.84, "charge": -1.19, "hydrogen_bonds_accepted": 0}, {"atoms": "Si2–N1", "group": "NH₂", "length_ang": 1.686, "bond_order": 0.88, "charge": -1.05, "hydrogen_bonds_accepted": 0, "angle_from_the_leaving_atom": 113}, {"atoms": "Si2–N3", "group": "NH₃", "length_ang": 1.848, "bond_order": 0.53, "charge": -0.8, "hydrogen_bonds_accepted": 0, "angle_from_the_leaving_atom": 111}, {"atoms": "Si2–O4", "group": "OH", "length_ang": 1.624, "bond_order": 0.8, "charge": -0.93, "hydrogen_bonds_accepted": 0, "angle_from_the_leaving_atom": 106}]}, {"point": "saddle 1", "what": "Between the two ends of its descents, Si2–O8 forms.", "unstable_mode_per_cm": "108i", "that_mode_mostly_changes": ["Si2–O8"], "free_energy_at_25_C_kJ_per_mol": {"ωB97M-V": -27.0, "PBE0-D3(BJ)": -23.9, "r²SCAN-D4": -21.9, "LC-ωPBE-D3(BJ)": -27.1, "CCSD(T)": -26.8, "ωB97M-V in C-PCM": -40.9}, "energy_without_thermal_terms_by_ωB97M-V_kJ_per_mol": -86.8, "centre": "Si2", "centre's_charge": 1.8, "centre's_neighbours": [{"atoms": "Si2–N5", "group": "NH(Si), which leaves", "length_ang": 1.705, "bond_order": 0.77, "charge": -1.21, "hydrogen_bonds_accepted": 0}, {"atoms": "Si2–N1", "group": "NH₂", "length_ang": 1.688, "bond_order": 0.87, "charge": -1.04, "hydrogen_bonds_accepted": 0, "angle_from_the_leaving_atom": 116}, {"atoms": "Si2–N3", "group": "NH₃", "length_ang": 1.892, "bond_order": 0.49, "charge": -0.77, "hydrogen_bonds_accepted": 0, "angle_from_the_leaving_atom": 101}, {"atoms": "Si2–O4", "group": "OH", "length_ang": 1.646, "bond_order": 0.76, "charge": -0.9, "hydrogen_bonds_accepted": 0, "angle_from_the_leaving_atom": 114}, {"atoms": "Si2–O8", "group": "OH₂", "length_ang": 2.367, "bond_order": 0.18, "charge": -0.75, "hydrogen_bonds_accepted": 0, "angle_from_the_leaving_atom": 86}], "other_imaginary_modes_counted_as_real_per_cm": ["53i"]}, {"point": "intermediate 1", "what": "an adduct", "molecules": "Si₂H₁₂N₃O₂⁺ + H₂O", "free_energy_at_25_C_kJ_per_mol": {"ωB97M-V": -35.0, "PBE0-D3(BJ)": -32.7, "r²SCAN-D4": -32.5, "LC-ωPBE-D3(BJ)": -36.8, "CCSD(T)": -36.6, "ωB97M-V in C-PCM": -42.7}, "energy_without_thermal_terms_by_ωB97M-V_kJ_per_mol": -102.6, "centre": "Si2", "centre's_charge": 1.77, "centre's_neighbours": [{"atoms": "Si2–N5", "group": "NH(Si), which leaves", "length_ang": 1.728, "bond_order": 0.75, "charge": -1.2, "hydrogen_bonds_accepted": 0}, {"atoms": "Si2–N1", "group": "NH₂", "length_ang": 1.708, "bond_order": 0.83, "charge": -1.05, "hydrogen_bonds_accepted": 0, "angle_from_the_leaving_atom": 123}, {"atoms": "Si2–N3", "group": "NH₃", "length_ang": 1.94, "bond_order": 0.46, "charge": -0.76, "hydrogen_bonds_accepted": 0, "angle_from_the_leaving_atom": 94}, {"atoms": "Si2–O4", "group": "OH", "length_ang": 1.67, "bond_order": 0.71, "charge": -0.91, "hydrogen_bonds_accepted": 0, "angle_from_the_leaving_atom": 117}, {"atoms": "Si2–O8", "group": "OH₂", "length_ang": 1.965, "bond_order": 0.36, "charge": -0.69, "hydrogen_bonds_accepted": 0, "angle_from_the_leaving_atom": 88}], "imaginary_modes_counted_as_real_per_cm": ["32i"]}, {"point": "saddle 2", "what": "Between the two ends of its descents, H19 moves from O8 to O7 and H21 moves from O7 to N1.", "unstable_mode_per_cm": "872i", "that_mode_mostly_changes": ["O8–H19", "O7–H19"], "free_energy_at_25_C_kJ_per_mol": {"ωB97M-V": -0.7, "PBE0-D3(BJ)": -10.8, "r²SCAN-D4": -13.7, "LC-ωPBE-D3(BJ)": -7.8, "CCSD(T)": 1.5, "ωB97M-V in C-PCM": -14.9}, "energy_without_thermal_terms_by_ωB97M-V_kJ_per_mol": -69.0, "centre": "Si2", "centre's_charge": 1.79, "centre's_neighbours": [{"atoms": "Si2–N5", "group": "NH(Si), which leaves", "length_ang": 1.719, "bond_order": 0.8, "charge": -1.18, "hydrogen_bonds_accepted": 0}, {"atoms": "Si2–N1", "group": "NH₂", "length_ang": 1.787, "bond_order": 0.66, "charge": -0.98, "hydrogen_bonds_accepted": 1, "angle_from_the_leaving_atom": 117}, {"atoms": "Si2–N3", "group": "NH₃", "length_ang": 1.993, "bond_order": 0.42, "charge": -0.76, "hydrogen_bonds_accepted": 0, "angle_from_the_leaving_atom": 90}, {"atoms": "Si2–O4", "group": "OH", "length_ang": 1.667, "bond_order": 0.74, "charge": -0.9, "hydrogen_bonds_accepted": 0, "angle_from_the_leaving_atom": 127}, {"atoms": "Si2–O8", "group": "OH", "length_ang": 1.843, "bond_order": 0.47, "charge": -0.78, "hydrogen_bonds_accepted": 1, "angle_from_the_leaving_atom": 90}], "other_changing_bonds": [{"atoms": "N1–H21", "length_ang": 1.534, "bond_order": 0.25}, {"atoms": "O7–H19", "length_ang": 1.181, "bond_order": 0.44}, {"atoms": "O7–H21", "length_ang": 1.075, "bond_order": 0.59}, {"atoms": "O8–H19", "length_ang": 1.237, "bond_order": 0.39}]}, {"point": "intermediate 2", "what": "an adduct", "molecules": "Si₂H₁₂N₃O₂⁺ + H₂O", "free_energy_at_25_C_kJ_per_mol": {"ωB97M-V": -95.7, "PBE0-D3(BJ)": -95.3, "r²SCAN-D4": -95.9, "LC-ωPBE-D3(BJ)": -98.8, "CCSD(T)": -101.5, "ωB97M-V in C-PCM": -107.6}, "energy_without_thermal_terms_by_ωB97M-V_kJ_per_mol": -168.4, "centre": "Si2", "centre's_charge": 1.8, "centre's_neighbours": [{"atoms": "Si2–N5", "group": "NH(Si), which leaves", "length_ang": 1.728, "bond_order": 0.77, "charge": -1.19, "hydrogen_bonds_accepted": 0}, {"atoms": "Si2–N1", "group": "NH₃", "length_ang": 1.971, "bond_order": 0.45, "charge": -0.77, "hydrogen_bonds_accepted": 0, "angle_from_the_leaving_atom": 91}, {"atoms": "Si2–N3", "group": "NH₃", "length_ang": 1.976, "bond_order": 0.44, "charge": -0.76, "hydrogen_bonds_accepted": 0, "angle_from_the_leaving_atom": 93}, {"atoms": "Si2–O4", "group": "OH", "length_ang": 1.669, "bond_order": 0.71, "charge": -0.92, "hydrogen_bonds_accepted": 0, "angle_from_the_leaving_atom": 120}, {"atoms": "Si2–O8", "group": "OH", "length_ang": 1.654, "bond_order": 0.74, "charge": -0.94, "hydrogen_bonds_accepted": 0, "angle_from_the_leaving_atom": 121}], "imaginary_modes_counted_as_real_per_cm": ["29i"]}, {"point": "saddle 3", "what": "Between the two ends of its descents, H18 moves from N1 to O7 and H22 moves from O7 to N5.", "unstable_mode_per_cm": "328i", "that_mode_mostly_changes": ["O7–H22", "N5–H22", "O7–H18"], "free_energy_at_25_C_kJ_per_mol": {"ωB97M-V": 4.0, "PBE0-D3(BJ)": -8.7, "r²SCAN-D4": -12.4, "LC-ωPBE-D3(BJ)": -6.4, "CCSD(T)": 2.2, "ωB97M-V in C-PCM": -4.8}, "energy_without_thermal_terms_by_ωB97M-V_kJ_per_mol": -70.5, "centre": "Si2", "centre's_charge": 1.82, "centre's_neighbours": [{"atoms": "Si2–N5", "group": "NH₂(Si), which leaves", "length_ang": 1.902, "bond_order": 0.53, "charge": -1.0, "hydrogen_bonds_accepted": 0}, {"atoms": "Si2–N1", "group": "NH₃", "length_ang": 1.839, "bond_order": 0.57, "charge": -0.83, "hydrogen_bonds_accepted": 0, "angle_from_the_leaving_atom": 90}, {"atoms": "Si2–N3", "group": "NH₃", "length_ang": 1.965, "bond_order": 0.46, "charge": -0.77, "hydrogen_bonds_accepted": 0, "angle_from_the_leaving_atom": 179}, {"atoms": "Si2–O4", "group": "OH", "length_ang": 1.649, "bond_order": 0.75, "charge": -0.88, "hydrogen_bonds_accepted": 0, "angle_from_the_leaving_atom": 89}, {"atoms": "Si2–O8", "group": "OH", "length_ang": 1.652, "bond_order": 0.77, "charge": -0.89, "hydrogen_bonds_accepted": 0, "angle_from_the_leaving_atom": 95}], "other_changing_bonds": [{"atoms": "N1–H18", "length_ang": 1.116, "bond_order": 0.64}, {"atoms": "N5–H22", "length_ang": 1.15, "bond_order": 0.59}, {"atoms": "O7–H18", "length_ang": 1.496, "bond_order": 0.22}, {"atoms": "O7–H22", "length_ang": 1.428, "bond_order": 0.27}]}, {"point": "intermediate 3", "what": "an adduct", "molecules": "Si₂H₁₂N₃O₂⁺ + H₂O", "free_energy_at_25_C_kJ_per_mol": {"ωB97M-V": -73.3, "PBE0-D3(BJ)": -68.9, "r²SCAN-D4": -70.6, "LC-ωPBE-D3(BJ)": -74.8, "CCSD(T)": -77.5, "ωB97M-V in C-PCM": -87.4}, "energy_without_thermal_terms_by_ωB97M-V_kJ_per_mol": -148.1, "centre": "Si2", "centre's_charge": 1.78, "centre's_neighbours": [{"atoms": "Si2–N5", "group": "NH₂(Si), which leaves", "length_ang": 1.992, "bond_order": 0.42, "charge": -0.93, "hydrogen_bonds_accepted": 0}, {"atoms": "Si2–N1", "group": "NH₃", "length_ang": 1.964, "bond_order": 0.45, "charge": -0.76, "hydrogen_bonds_accepted": 0, "angle_from_the_leaving_atom": 178}, {"atoms": "Si2–N3", "group": "NH₂", "length_ang": 1.709, "bond_order": 0.84, "charge": -1.05, "hydrogen_bonds_accepted": 0, "angle_from_the_leaving_atom": 90}, {"atoms": "Si2–O4", "group": "OH", "length_ang": 1.657, "bond_order": 0.73, "charge": -0.94, "hydrogen_bonds_accepted": 0, "angle_from_the_leaving_atom": 93}, {"atoms": "Si2–O8", "group": "OH", "length_ang": 1.672, "bond_order": 0.69, "charge": -0.91, "hydrogen_bonds_accepted": 0, "angle_from_the_leaving_atom": 86}]}, {"point": "saddle 4", "what": "Between the two ends of its descents, Si2–N5 breaks.", "unstable_mode_per_cm": "86i", "that_mode_mostly_changes": ["Si2–N5"], "free_energy_at_25_C_kJ_per_mol": {"ωB97M-V": -54.3, "PBE0-D3(BJ)": -50.9, "r²SCAN-D4": -53.2, "LC-ωPBE-D3(BJ)": -52.6, "CCSD(T)": -54.0, "ωB97M-V in C-PCM": -66.9}, "energy_without_thermal_terms_by_ωB97M-V_kJ_per_mol": -114.7, "centre": "Si2", "centre's_charge": 1.86, "centre's_neighbours": [{"atoms": "Si2–N5", "group": "NH₂(Si), which leaves", "length_ang": 2.859, "bond_order": 0.09, "charge": -1.01, "hydrogen_bonds_accepted": 0}, {"atoms": "Si2–N1", "group": "NH₃", "length_ang": 1.862, "bond_order": 0.52, "charge": -0.78, "hydrogen_bonds_accepted": 0, "angle_from_the_leaving_atom": 174}, {"atoms": "Si2–N3", "group": "NH₂", "length_ang": 1.685, "bond_order": 0.87, "charge": -1.05, "hydrogen_bonds_accepted": 0, "angle_from_the_leaving_atom": 83}, {"atoms": "Si2–O4", "group": "OH", "length_ang": 1.616, "bond_order": 0.8, "charge": -0.92, "hydrogen_bonds_accepted": 0, "angle_from_the_leaving_atom": 81}, {"atoms": "Si2–O8", "group": "OH", "length_ang": 1.637, "bond_order": 0.76, "charge": -0.9, "hydrogen_bonds_accepted": 0, "angle_from_the_leaving_atom": 79}]}, {"point": "the products' complex", "molecules": "SiH₉N₂O₃⁺ + SiH₅N", "free_energy_at_25_C_kJ_per_mol": {"ωB97M-V": -128.5, "PBE0-D3(BJ)": -128.7, "r²SCAN-D4": -134.2, "LC-ωPBE-D3(BJ)": -130.6, "CCSD(T)": -133.8, "ωB97M-V in C-PCM": -142.1}, "energy_without_thermal_terms_by_ωB97M-V_kJ_per_mol": -208.6, "centre": "Si2", "centre's_charge": 1.85, "centre's_neighbours": [{"atoms": "Si2–N5", "group": "NH₂(Si), which leaves", "length_ang": 3.969, "bond_order": 0, "charge": -1.0, "hydrogen_bonds_accepted": 1}, {"atoms": "Si2–N1", "group": "NH₃", "length_ang": 1.965, "bond_order": 0.44, "charge": -0.76, "hydrogen_bonds_accepted": 0}, {"atoms": "Si2–N3", "group": "NH₃", "length_ang": 1.95, "bond_order": 0.45, "charge": -0.77, "hydrogen_bonds_accepted": 0}, {"atoms": "Si2–O4", "group": "OH", "length_ang": 1.662, "bond_order": 0.72, "charge": -0.92, "hydrogen_bonds_accepted": 0}, {"atoms": "Si2–O7", "group": "OH", "length_ang": 1.663, "bond_order": 0.72, "charge": -0.92, "hydrogen_bonds_accepted": 0}, {"atoms": "Si2–O8", "group": "OH", "length_ang": 1.641, "bond_order": 0.76, "charge": -0.94, "hydrogen_bonds_accepted": 0}]}], "another_path": {"mechanism": "associative: the centre takes a new group, and the bond breaks afterwards", "points": ["the reactants' complex", "saddle 1", "intermediate 1", "saddle 2", "intermediate 2", {"point": "saddle 5", "what": "Between the two ends of its descents, H14 moves from O7 to N5 and H22 moves from O8 to O7.", "unstable_mode_per_cm": "309i", "that_mode_mostly_changes": ["O7–H14", "N5–H14"], "free_energy_at_25_C_kJ_per_mol": {"ωB97M-V": 8.8, "PBE0-D3(BJ)": -3.1, "r²SCAN-D4": -7.7, "LC-ωPBE-D3(BJ)": -1.2, "CCSD(T)": 7.3, "ωB97M-V in C-PCM": 2.8}, "energy_without_thermal_terms_by_ωB97M-V_kJ_per_mol": -68.2, "centre": "Si2", "centre's_charge": 1.82, "centre's_neighbours": [{"atoms": "Si2–N5", "group": "NH₂(Si), which leaves", "length_ang": 1.914, "bond_order": 0.52, "charge": -1.0, "hydrogen_bonds_accepted": 0}, {"atoms": "Si2–N1", "group": "NH₃", "length_ang": 1.886, "bond_order": 0.51, "charge": -0.78, "hydrogen_bonds_accepted": 0, "angle_from_the_leaving_atom": 89}, {"atoms": "Si2–N3", "group": "NH₃", "length_ang": 1.971, "bond_order": 0.45, "charge": -0.77, "hydrogen_bonds_accepted": 0, "angle_from_the_leaving_atom": 176}, {"atoms": "Si2–O4", "group": "OH", "length_ang": 1.648, "bond_order": 0.75, "charge": -0.88, "hydrogen_bonds_accepted": 0, "angle_from_the_leaving_atom": 89}, {"atoms": "Si2–O8", "group": "OH", "length_ang": 1.624, "bond_order": 0.85, "charge": -0.95, "hydrogen_bonds_accepted": 0, "angle_from_the_leaving_atom": 95}], "other_changing_bonds": [{"atoms": "N5–H14", "length_ang": 1.15, "bond_order": 0.59}, {"atoms": "O7–H14", "length_ang": 1.43, "bond_order": 0.26}, {"atoms": "O7–H22", "length_ang": 1.477, "bond_order": 0.23}, {"atoms": "O8–H22", "length_ang": 1.05, "bond_order": 0.61}]}, {"point": "intermediate 4", "what": "an adduct", "molecules": "Si₂H₁₂N₃O₂⁺ + H₂O", "free_energy_at_25_C_kJ_per_mol": {"ωB97M-V": -23.4, "PBE0-D3(BJ)": -24.5, "r²SCAN-D4": -28.4, "LC-ωPBE-D3(BJ)": -27.6, "CCSD(T)": -27.2, "ωB97M-V in C-PCM": -25.8}, "energy_without_thermal_terms_by_ωB97M-V_kJ_per_mol": -105.4, "centre": "Si2", "centre's_charge": 1.78, "centre's_neighbours": [{"atoms": "Si2–N5", "group": "NH₂(Si), which leaves", "length_ang": 2.003, "bond_order": 0.41, "charge": -0.93, "hydrogen_bonds_accepted": 0}, {"atoms": "Si2–N1", "group": "NH₃", "length_ang": 1.984, "bond_order": 0.44, "charge": -0.77, "hydrogen_bonds_accepted": 0, "angle_from_the_leaving_atom": 171}, {"atoms": "Si2–N3", "group": "NH₃", "length_ang": 1.89, "bond_order": 0.5, "charge": -0.78, "hydrogen_bonds_accepted": 0, "angle_from_the_leaving_atom": 87}, {"atoms": "Si2–O4", "group": "OH", "length_ang": 1.661, "bond_order": 0.72, "charge": -0.9, "hydrogen_bonds_accepted": 0, "angle_from_the_leaving_atom": 85}, {"atoms": "Si2–O8", "group": "O", "length_ang": 1.57, "bond_order": 1.06, "charge": -1.13, "hydrogen_bonds_accepted": 1, "angle_from_the_leaving_atom": 95}]}, {"point": "saddle 6", "what": "Between the two ends of its descents, Si2–N5 breaks.", "unstable_mode_per_cm": "139i", "that_mode_mostly_changes": ["Si2–N5"], "free_energy_at_25_C_kJ_per_mol": {"ωB97M-V": -11.1, "PBE0-D3(BJ)": -13.0, "r²SCAN-D4": -16.3, "LC-ωPBE-D3(BJ)": -12.2, "CCSD(T)": -12.3, "ωB97M-V in C-PCM": -12.5}, "energy_without_thermal_terms_by_ωB97M-V_kJ_per_mol": -86.6, "centre": "Si2", "centre's_charge": 1.81, "centre's_neighbours": [{"atoms": "Si2–N5", "group": "NH₂(Si), which leaves", "length_ang": 2.457, "bond_order": 0.21, "charge": -0.98, "hydrogen_bonds_accepted": 0}, {"atoms": "Si2–N1", "group": "NH₃", "length_ang": 1.897, "bond_order": 0.49, "charge": -0.78, "hydrogen_bonds_accepted": 0, "angle_from_the_leaving_atom": 171}, {"atoms": "Si2–N3", "group": "NH₃", "length_ang": 1.865, "bond_order": 0.52, "charge": -0.78, "hydrogen_bonds_accepted": 0, "angle_from_the_leaving_atom": 82}, {"atoms": "Si2–O4", "group": "OH", "length_ang": 1.636, "bond_order": 0.77, "charge": -0.89, "hydrogen_bonds_accepted": 0, "angle_from_the_leaving_atom": 85}, {"atoms": "Si2–O8", "group": "O", "length_ang": 1.554, "bond_order": 1.13, "charge": -1.11, "hydrogen_bonds_accepted": 1, "angle_from_the_leaving_atom": 87}]}, "the products' complex"]}, "net_reaction": {"about": "That bond's reaction with the neutral reagent, between separate molecules in the continuum with no explicit water, each at 1 mol/L but for water, which is pure. Against eight measured equilibria, ωB97M-V's net reactions are 28 kJ/mol (109%) too favourable for the four in which HF replaces a borate's OH, and 6 (47%) off on average for the rest.", "smiles": "N[Si](N)(O)N[SiH3] + O >> N[SiH3] + N[Si](N)(O)O", "free_energy_at_25_C_kJ_per_mol": {"ωB97M-V": -39.7, "PBE0-D3(BJ)": -37.1, "r²SCAN-D4": -42.0, "LC-ωPBE-D3(BJ)": -36.2, "CCSD(T)": -38.1, "ωB97M-V in C-PCM": -42.7}, "energy_without_thermal_terms_by_ωB97M-V_kJ_per_mol": -24.9}, "other_saddles_or_held_points": {"about": "These are the structures' own B3LYP-D4 energies, with no thermal terms, above the reactants' complex. None is on the paths above.", "list": [{"between": ["intermediate 3", "intermediate 1"], "is_a_saddle": true, "energy_kJ_per_mol": 55.6, "changing_bonds_ang": ["N–H 1.56", "O–H 1.07", "O–H 1.08", "O–H 1.41"]}]}, "starts_in_the_search": 12299, "series": ["Si–NHSiH₃, with NH₂ or OH on the centre, in which what changes is the number of OH groups on the centre", "Si(NH₂)₂(OH)–NHSiH₃ with each etchant"], "structures_ang": {"the separate cluster": ["N -0.468 0.579 2.081", "Si -0.015 0.574 0.437", "N 1.290 1.677 0.331", "O -1.118 1.071 -0.710", "N 0.180 -1.072 -0.034", "Si -0.251 -1.839 -1.521", "H -0.494 1.441 2.620", "H -1.112 -0.114 2.453", "H 1.650 1.953 -0.581", "H 2.042 1.643 1.017", "H -1.260 2.024 -0.802", "H 0.674 -1.667 0.631", "H -1.722 -1.955 -1.709", "H 0.326 -3.207 -1.509", "H 0.279 -1.109 -2.703"], "the reactants' complex": ["N -1.870 0.859 -0.016", "Si -0.679 -0.316 -0.223", "N 0.153 -0.282 1.427", "O 0.556 -0.120 -1.260", "N -1.322 -1.848 -0.540", "Si -0.655 -3.148 -1.490", "O 2.080 2.032 -0.926", "O 1.279 2.334 1.712", "H -2.633 0.955 -0.684", "H -1.688 1.736 0.469", "H 0.564 0.658 1.636", "H -0.488 -0.506 2.200", "H 1.135 0.693 -1.200", "H -2.230 -2.044 -0.117", "H 0.759 -3.394 -1.114", "H -0.698 -2.860 -2.946", "H -1.467 -4.356 -1.212", "H 1.847 2.273 0.001", "H 0.926 -0.958 1.480", "H 1.816 2.795 -1.464", "H 0.635 3.038 1.894", "H 1.979 2.458 2.373"], "saddle 1": ["N 1.029 0.191 -1.830", "Si 0.844 0.525 -0.185", "N 2.668 0.316 0.271", "O 0.785 2.021 0.500", "N 0.118 -0.700 0.752", "Si -0.413 -2.264 0.234", "O -3.106 0.709 1.135", "O -1.348 1.034 -0.922", "H 1.938 0.082 -2.271", "H 0.269 0.258 -2.498", "H 3.028 -0.612 0.018", "H 3.284 1.005 -0.177", "H -0.064 2.484 0.466", "H -0.140 -0.441 1.706", "H -0.812 -3.025 1.444", "H -1.573 -2.208 -0.693", "H 0.680 -2.985 -0.466", "H -2.641 0.260 1.859", "H 2.810 0.414 1.283", "H -3.825 0.103 0.896", "H -2.010 0.939 -0.191", "H -1.520 1.896 -1.331"], "intermediate 1": ["N 0.776 1.527 -1.475", "Si 0.067 0.863 -0.070", "N -1.162 2.355 0.104", "O 0.657 1.265 1.439", "N -1.192 -0.319 -0.122", "Si -1.255 -1.846 -0.934", "O 1.603 -2.210 1.804", "O 1.353 -0.614 -0.225", "H 0.409 2.355 -1.936", "H 1.402 1.011 -2.086", "H -1.797 2.447 -0.696", "H -1.752 2.271 0.939", "H 1.381 0.728 1.791", "H -2.095 -0.022 0.247", "H -0.639 -1.780 -2.283", "H -2.688 -2.211 -1.076", "H -0.578 -2.941 -0.190", "H 0.809 -2.763 1.897", "H -0.667 3.249 0.196", "H 1.664 -1.718 2.639", "H 1.452 -1.241 0.570", "H 2.250 -0.407 -0.535"], "saddle 2": ["N -1.655 0.066 0.404", "Si -0.237 0.022 -0.683", "N -0.911 1.580 -1.726", "O -0.442 -0.821 -2.106", "N 1.140 0.933 -0.205", "Si 2.402 0.453 0.885", "O -1.100 -1.870 1.979", "O 0.427 -1.450 0.207", "H -1.795 0.985 0.833", "H -2.529 -0.156 -0.082", "H -0.287 1.827 -2.502", "H -1.823 1.379 -2.147", "H -0.264 -1.772 -2.085", "H 0.957 -2.125 -0.243", "H 3.286 1.639 1.034", "H 1.903 0.083 2.234", "H 3.229 -0.670 0.375", "H 1.218 1.897 -0.527", "H -0.230 -1.840 1.181", "H -1.029 2.428 -1.162", "H -1.511 -1.001 1.497", "H -0.749 -1.588 2.841"], "intermediate 2": ["N -2.275 -0.394 1.184", "Si -0.687 0.328 0.265", "N 0.816 1.140 -0.728", "O -1.202 1.898 0.499", "N 0.367 -0.426 1.409", "Si 2.087 -0.552 1.578", "O 0.563 -0.763 -3.148", "O -1.207 -0.479 -1.082", "H -2.376 -0.088 2.158", "H -2.267 -1.419 1.197", "H 0.435 1.726 -1.478", "H 1.446 0.478 -1.193", "H -2.000 2.062 1.022", "H -0.109 -0.940 2.151", "H 2.718 -1.160 0.377", "H 2.360 -1.400 2.761", "H 2.728 0.778 1.766", "H -0.604 -0.565 -1.858", "H 0.565 -1.667 -3.500", "H 1.390 1.771 -0.159", "H -3.139 -0.126 0.700", "H 0.392 -0.200 -3.920"], "saddle 3": ["N -0.784 -1.562 -0.224", "Si 0.429 -0.215 -0.535", "N 0.754 -0.959 -2.324", "O -0.216 1.162 -1.172", "N 0.091 0.489 1.199", "Si 0.307 2.248 1.475", "O -2.326 -0.317 1.432", "O 2.023 -0.548 -0.260", "H -0.349 -2.370 0.240", "H -1.248 -1.932 -1.061", "H 1.461 -0.411 -2.829", "H -0.075 -0.991 -2.929", "H -0.255 1.312 -2.128", "H 0.612 -0.038 1.911", "H 1.498 2.735 0.749", "H -0.918 2.943 1.039", "H 0.501 2.424 2.933", "H -1.567 -1.179 0.472", "H -2.472 -0.778 2.271", "H 1.122 -1.916 -2.280", "H 2.416 -0.318 0.595", "H -1.005 0.222 1.425"], "intermediate 3": ["N -0.050 0.956 2.597", "Si -0.365 0.395 0.741", "N -1.959 -0.077 1.136", "O 0.929 -0.626 0.902", "N -0.668 -0.112 -1.162", "Si 0.528 0.493 -2.380", "O 1.436 -2.327 -1.186", "O -0.025 1.922 0.151", "H -0.152 0.169 3.248", "H -0.687 1.691 2.921", "H -2.607 -0.506 0.483", "H 1.177 -3.245 -1.008", "H 1.139 -1.263 0.181", "H -1.597 0.239 -1.426", "H 1.869 0.530 -1.774", "H 0.493 -0.433 -3.532", "H 0.072 1.832 -2.796", "H -0.742 -1.134 -1.227", "H 2.372 -2.377 -1.434", "H -2.339 -0.051 2.078", "H 0.903 1.311 2.732", "H 0.276 2.614 0.756"], "saddle 4": ["N -2.802 0.489 -0.950", "Si -1.109 0.450 -0.175", "N -1.534 0.603 1.448", "O -0.575 -1.020 -0.584", "N 1.544 0.643 0.872", "Si 1.994 -0.838 1.676", "O 1.540 -1.219 -2.195", "O -0.518 1.695 -1.058", "H -3.380 -0.308 -0.655", "H -3.333 1.338 -0.715", "H -0.866 0.462 2.201", "H 0.204 -1.109 -1.198", "H 1.350 -1.625 -3.056", "H 1.481 1.467 1.475", "H 3.237 -0.733 2.488", "H 0.888 -1.223 2.587", "H 2.198 -1.877 0.643", "H 2.143 0.887 0.079", "H 2.213 -1.792 -1.793", "H -2.284 1.231 1.730", "H -2.756 0.454 -1.977", "H 0.366 2.026 -0.843"], "the products' complex": ["N 1.458 0.068 -0.938", "Si 0.058 -1.286 -0.672", "N -1.295 -2.668 -0.424", "O 0.115 -1.514 -2.318", "N -0.528 2.479 0.438", "Si -0.048 2.668 2.109", "O 1.040 -2.201 0.309", "O -0.992 -0.207 -0.019", "H 1.784 0.499 -0.065", "H 1.138 0.834 -1.540", "H -2.170 -2.462 -0.918", "H -1.540 -2.757 0.568", "H -0.465 -2.172 -2.728", "H -0.988 -3.598 -0.730", "H -1.109 2.063 2.947", "H 0.150 4.080 2.534", "H 1.229 1.936 2.285", "H 0.147 2.823 -0.250", "H -1.439 2.879 0.199", "H 2.287 -0.326 -1.397", "H -0.770 0.761 0.103", "H 1.937 -1.900 0.507"], "saddle 5": ["N 0.180 -0.399 1.946", "Si 0.115 0.550 0.317", "N 0.787 2.113 1.312", "O 1.499 0.472 -0.574", "N -0.507 -1.038 -0.551", "Si 0.562 -1.957 -1.657", "O -2.587 0.029 -1.589", "O -1.235 1.401 0.016", "H -0.754 -0.743 2.216", "H 0.530 0.121 2.760", "H 0.879 2.916 0.679", "H -2.450 0.318 -2.504", "H 2.201 1.134 -0.492", "H -1.427 -0.674 -1.136", "H 1.803 -2.368 -0.970", "H 0.829 -1.132 -2.849", "H -0.203 -3.165 -2.049", "H -0.938 -1.697 0.110", "H 1.704 1.994 1.761", "H 0.135 2.416 2.045", "H 0.772 -1.239 1.873", "H -1.894 0.949 -0.664"], "intermediate 4": ["N 0.792 2.039 1.510", "Si 0.249 0.457 0.443", "N 0.055 -0.469 2.078", "O 1.788 0.307 -0.164", "N -0.079 -1.302 -0.458", "Si 0.313 -1.316 -2.227", "O -2.843 -0.091 -1.564", "O -1.032 1.153 -0.140", "H 0.017 2.380 2.089", "H 1.019 2.814 0.876", "H 0.892 -1.025 2.309", "H -2.831 0.307 -2.447", "H 2.438 1.009 -0.019", "H -1.069 -1.543 -0.331", "H 1.703 -1.795 -2.349", "H 0.153 0.045 -2.767", "H -0.620 -2.259 -2.880", "H 0.450 -2.061 -0.007", "H -0.730 -1.133 2.062", "H -0.114 0.137 2.890", "H 1.603 1.926 2.131", "H -2.154 0.420 -1.035"], "saddle 6": ["N -0.569 -2.783 -0.555", "Si -0.402 -0.895 -0.470", "N 0.586 -0.973 1.110", "O 0.576 -0.897 -1.782", "N 0.191 1.484 -0.305", "Si 1.813 2.176 -0.199", "O -2.465 1.451 1.476", "O -1.880 -0.447 -0.295", "H -1.123 -3.167 0.221", "H -1.070 -3.043 -1.414", "H 1.604 -1.015 0.951", "H 0.417 -0.162 1.718", "H 0.863 -0.067 -2.187", "H -0.306 1.796 -1.145", "H 2.446 1.617 1.017", "H 1.804 3.658 -0.122", "H 2.545 1.743 -1.412", "H -0.420 1.755 0.475", "H -2.303 0.741 0.791", "H 0.359 -1.798 1.682", "H 0.320 -3.300 -0.576", "H -2.987 2.127 1.020"]}, "run_times": ["search by a learned potential (OrbMol-v2) plus a model of solvation, 3 runs (11 to 22 atoms): 59 to 1,235 s each on 16 vCPUs (AMD EPYC, Intel Xeon).", "convergence of saddles, with the descents to their ends, by B3LYP-D4 in C-PCM water, in PySCF, 7 runs (22 atoms): 323 to 567 s each on 8 vCPUs (AMD EPYC, Intel Xeon).", "relaxation of the lowest candidates by B3LYP-D4 in C-PCM water, in PySCF, 6 runs (22 atoms): 233 to 394 s each on 8 vCPUs (AMD EPYC, Intel Xeon).", "vibrations by B3LYP-D4 in C-PCM water, in PySCF, 13 runs (15 to 22 atoms): 123 to 507 s each on 16 vCPUs (AMD EPYC, Intel Xeon).", "def2-TZVPD single points in PySCF, in four functionals in SMD water, and in ωB97M-V also in C-PCM and a vacuum, 18 runs (3 to 22 atoms): 18 to 526 s each on 4 vCPUs (AMD EPYC, Intel Xeon).", "relaxation of the lowest candidates by B3LYP-D4 in C-PCM water, in PySCF, 5 runs (3 to 15 atoms): 15 to 186 s each on 4 vCPUs (AMD EPYC).", "search by a learned potential (OrbMol-v2) plus a model of solvation, 3 runs (3 to 7 atoms): 10 to 29 s each on 4 vCPUs (AMD EPYC).", "vibrations by B3LYP-D4 in C-PCM water, in PySCF, 4 runs (3 to 11 atoms): 7 to 155 s each on 4 vCPUs (AMD EPYC)."]}